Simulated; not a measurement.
{"material": "amorphous Hf₇₆Ti₂₄ oxide", "nominal_atomic_percent": {"Hf": 25.33, "O": 66.67, "Ti": 8.0}, "how_its_cells_were_made": "The learned potential PET-MAD-S 1.6 cooled 6 melts of about 100 atoms (starting temperature 4100 to 4500 K) at 90 to 99 K/ps, with its pressure corrected to DFT's, to 45% of their starting temperature, and then to 300 K in a few ps. VASP, in r²SCAN+rVV10 without spin, then relaxed each glass's atoms and volume at 0 K. Springs kept the hot anions from pairing. So fast a quench leaves more disorder than a real glass has, and the composition may really crystallise or unmix.", "cell": "Number 3 of 6. One cell's values scatter about the glass's.", "atoms_in_the_cell": {"Hf": 25, "O": 66, "Ti": 8}, "structure": {"method": "A learned potential's quench, last relaxed in r²SCAN+rVV10 by our DFT code.", "cubic_cell_side_angstrom": 10.637, "positions_angstrom": {"Hf": [[5.23, 4.19, 2.82], [2.95, 2.79, 0.46], [3.31, 4.09, 7.81], [6.87, 8.93, 7.94], [4.85, 6.84, 5.17], [0.82, 8.72, 9.72], [1.14, 1.42, 8.25], [5.3, 1.19, 8.35], [3.47, 9.38, 3.88], [3.86, 1.53, 5.25], [9.61, 6.19, 9.38], [0.61, 0.62, 4.74], [9.93, 5.62, 3.97], [9.8, 3.41, 6.65], [8.11, 4.0, 0.71], [7.65, 8.89, 4.44], [7.94, 6.14, 6.43], [0.03, 8.75, 2.78], [0.66, 4.95, 1.36], [0.67, 0.85, 1.3], [5.86, 6.17, 10.2], [8.79, 0.82, 9.5], [3.09, 9.58, 7.28], [10.14, 8.93, 6.83], [4.77, 0.54, 1.51]], "O": [[7.76, 5.54, 9.94], [2.64, 10.54, 5.4], [8.52, 7.6, 7.75], [0.96, 6.68, 10.6], [1.54, 8.31, 6.39], [0.46, 6.87, 2.76], [3.57, 7.39, 3.53], [6.08, 5.29, 6.17], [10.04, 4.53, 10.48], [3.37, 5.99, 6.44], [3.42, 1.07, 7.34], [1.19, 3.08, 6.79], [7.29, 0.67, 7.96], [9.27, 7.88, 10.58], [7.41, 9.68, 9.76], [0.21, 1.21, 10.05], [4.17, 6.83, 0.65], [10.12, 0.81, 2.96], [1.94, 10.21, 8.89], [9.51, 1.71, 5.41], [4.11, 8.61, 5.74], [9.04, 0.11, 0.83], [0.75, 4.31, 3.42], [4.24, 5.22, 9.27], [0.7, 9.39, 0.96], [7.82, 2.57, 2.25], [6.2, 4.64, 1.06], [8.94, 7.21, 4.98], [5.75, 1.32, 6.09], [8.78, 4.63, 5.23], [2.51, 2.76, 9.14], [1.82, 5.36, 8.45], [1.07, 2.88, 1.29], [5.7, 6.1, 3.38], [9.21, 5.02, 2.21], [5.84, 8.64, 3.67], [5.81, 3.16, 4.35], [5.22, 3.19, 7.94], [3.4, 4.62, 3.63], [4.44, 2.63, 1.82], [2.65, 0.87, 1.07], [1.6, 9.99, 3.25], [5.0, 9.79, 8.0], [2.03, 2.19, 4.35], [6.03, 7.31, 8.64], [9.97, 9.75, 8.68], [8.62, 8.8, 2.61], [3.76, 3.46, 5.92], [2.58, 4.8, 0.69], [4.43, 0.55, 3.58], [2.71, 7.84, 8.94], [4.76, 1.31, 10.23], [9.23, 5.07, 7.7], [0.55, 0.14, 6.71], [10.21, 9.41, 4.72], [7.66, 2.88, 6.63], [7.92, 2.44, 10.17], [6.6, 7.76, 5.95], [7.57, 0.32, 4.22], [9.78, 2.02, 8.07], [6.57, 7.67, 0.97], [0.81, 5.5, 5.63], [8.19, 9.76, 6.33], [6.68, 10.61, 1.65], [0.23, 7.36, 8.14], [4.12, 9.27, 1.83]], "Ti": [[2.78, 6.3, 9.99], [2.09, 4.05, 4.67], [1.65, 6.53, 6.95], [8.15, 0.88, 2.43], [7.77, 1.06, 5.99], [5.98, 3.44, 6.17], [7.97, 8.91, 0.7], [5.0, 7.62, 2.18]]}}, "density": {"method": "The volume that VASP's r²SCAN+rVV10 gave after the learned potential's quench.", "known_error": "It was 4% from the measured density (root mean square) in 45 oxide glasses and dense films.", "g_per_cm3": 8.14}, "thermal_conductivity": {"method": "Calculated by the harmonic theory of Allen and Feldman, in r²SCAN+rVV10 without spin, by our plane-wave PAW DFT code. That relaxed the cell's atoms again at its volume, to 0.003 eV/Å, and found its force constants by perturbation theory, at 500 eV and Γ. They were interpolated to 4×4×4 wavevectors, with the long-ranged forces of the Born charges. A mode's diffusivity sums its couplings to the others by the heat flux, and we gave that sum's delta function a Gaussian's standard deviation of 1.2 meV, which is four spacings of the lower half of the modes. The modes have Bose–Einstein statistics, and the structure is frozen at every temperature. Anharmonicity, the long free paths of sound waves, any electrons' heat and a film's interfaces are left out.", "known_error": "It usually reads low, and it failed its check on films. For about 55 bulk oxide glasses at room temperature, it gave a median 0.8 of the measured value, and 0.65 to 1.1 for eight in ten. About a quarter of those were measured as diffusivities, which we multiplied by our own heat capacities. For 19 oxide and nitride films the median was 0.8 too, but that range was 0.5 to 1.6, and it predicted the changes between one laboratory's films no better than assuming none. In–Zn and In–Ga–Zn oxides read 0.45 to 0.75, and no oxide of Hf or Zr could be checked. Other temperatures are nearly unchecked, and the cold values can be much lower still, as Si₃N₄'s was at 100 K.", "at_300_k_w_per_m_k": 0.84, "along_x_y_and_z_at_300_k_w_per_m_k": [0.771, 0.841, 0.907], "by_temperature_w_per_m_k": {"100 K": 0.401, "150 K": 0.56, "200 K": 0.683, "250 K": 0.774, "300 K": 0.84, "400 K": 0.923, "500 K": 0.969, "600 K": 0.997}}, "dielectric_response": {"method": "Perturbation theory in r²SCAN+rVV10 by our DFT code, on a shifted 2×2×2 mesh, with the ions' part from the harmonic modes at Γ. One soft mode can dominate that part in a cell.", "known_error": "These weren't themselves checked against measurements. In 356 oxide cells both constants were a median 2% above those of a method in VASP, whose static constant erred by about 25% against measured oxides. That one was 1.6 to 1.8 times too high for five of nine films with much La or Zr, and only 0.4 to 0.6 of the four highest measured constants, those of Nb₂O₅, SrTa₂O₆, LaLuO₃ and a bismuth borate.", "electronic_dielectric_constant": 4.62, "static_dielectric_constant": 20.6, "mean_born_charges_e": {"Hf": 5.11, "O": -2.54, "Ti": 5.01}}, "run_times": ["r²SCAN+rVV10 relaxation, perturbation theory with a field and Allen–Feldman sums in our DFT code (99 atoms): 801 s on 16 vCPUs (AMD EPYC)."]}